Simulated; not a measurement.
{"formula": "BaY2S4", "space_group": "Cmcm", "property": "spin–orbit splittings at the band edges", "method": {"name": "r²SCAN with spin–orbit coupling", "program": "dft", "known_error": "In our tests on 11 semiconductors with no atom heavier than tellurium, r²SCAN's split-off energies were typically 5% under the measured ones (in Carrier and Wei, arXiv:cond-mat/0403409), while its gaps are usually too narrow, and its spin splittings have had only one test against measurement (Sakano et al., arXiv:1205.3005)."}, "notes": ["The bands, and so the gap, were made self-consistent with spin–orbit coupling, with no atom moved.", "The crystal has an inversion, which with time reversal keeps every level twofold, so no band's spins are split.", "Coordinates of k are in the reciprocal axes of the conventional cell.", "The remaining notes are on the crystal's structure and ground state.", "The gap in r²SCAN+rVV10 is typically 20 to 30% too narrow, by our tests."], "caution": "The crystal's structure or ground state is in some doubt; see the notes after the results.", "structure": {"cell": {"a": 4.026, "b": 13.143, "c": 13.567}, "sites": [["Ba", "4c", 0, 0.1108, 0.25], ["Y", "8f", 0, 0.3653, 0.0671], ["S", "4a", 0, 0, 0], ["S", "4c", 0, 0.4358, 0.25], ["S", "8f", 0, 0.2671, 0.6107]], "relaxed_in": "r²SCAN+rVV10", "starting_structure": "a calculated one from the Alexandria database"}, "values": {"r²SCAN_gap_without_the_coupling_eV": 1.67, "r²SCAN_gap_with_the_coupling_eV": 1.65, "valence_top_at": "Γ", "conduction_bottom_at": "zone-boundary point k = (0, 1, 0)", "valence_spin_splitting_meV": 0, "valence_spin_splitting_coefficient_α_eV_Å": 0, "conduction_spin_splitting_meV": 0, "conduction_spin_splitting_coefficient_α_eV_Å": 0}, "ground_state": {"method": "r²SCAN+rVV10", "program": "dft", "energy_above_hull_meV_per_atom": 29, "magnetic_order": "none"}, "notes_on_the_results": {"notes": ["Without the coupling, neither edge is a threefold level that lies clear of the other bands, so no split-off energy is given.", "The remaining notes are on the crystal's structure and ground state.", "The crystal lies 29 meV per atom above another structure of this formula, one from the Materials Project in space group Pnma."]}, "run_times": {"this_property": ["r²SCAN single point, 2 runs (14 atoms): 11 s (24 k-points) and 16 s (108 k-points) on 4 vCPUs (AMD EPYC).", "r²SCAN single point with band energies (14 atoms, 24 k-points, bands at 61 k-points): 9 s on 16 vCPUs (AMD EPYC).", "r²SCAN single point with band energies, 2 runs (14 atoms, 24 k-points): 10 s (bands at 10 k-points) and 13 s (bands at 9 k-points) on 4 vCPUs.", "r²SCAN+SOC single point with band energies (14 atoms, 24 k-points, with a search for the band edges over many further k-points): 16 s on 16 vCPUs (AMD EPYC).", "Together these used 10 vCPU-minutes."]}}